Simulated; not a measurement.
{"formula": "GeTe", "space_group": "Fm-3m", "property": "relaxed structure and ground state", "method": {"name": "r²SCAN+D3", "program": "dft", "in_general": "The crystal is relaxed with density functional theory in a plane-wave PAW code, using r²SCAN+D3, with spin. That is r²SCAN, a meta-GGA functional, with the D3(BJ) correction for dispersion forces. DFT starts from a learned potential's guess (PET-MAD or PET-OMat) where that lies near the starting structure, and from the starting structure too where the guess goes far. A few collinear magnetic orders are tried wherever a moment survives, and the relaxation keeps the starting symmetry unless such an order lowers it. All this is at 0 K, for perfectly ordered crystals, without zero-point energy, spin–orbit coupling or a Hubbard U. D3 adds an attraction between pairs of atoms, whose strength goes by their elements and their numbers of neighbours. It is used with Becke–Johnson damping and without its three-body term. D4 has one, but its pair terms differ too, since they depend on charges and have other fitted numbers. In the binding between layers, chains or molecules, that difference outweighed the triples in about half of 38 crystals that we compared. For some elements the pairs' strength can change abruptly with the number of neighbours, which put steps of up to 75 meV per atom in the energies of their measured crystals as we scaled the cells. Such steps turned up with Cr, Mn, Fe, Co, Ni, Ge, Mo, Tc, Ru, Pd, In, Sn, W, Re, Tl and Pb, though seldom with some of them.", "caveats": ["Spin–orbit coupling, which is left out, may narrow or close this gap. In our tests on 257 tellurides, pooled over methods from PBE and r²SCAN to hybrids and G₀W₀, it took 0.2 eV off the gap in the median, and up to 0.6.", "At room temperature the crystal is rhombohedral, so a measurement may be of that form and not of this one."]}, "notes": ["The dispersion term of r²SCAN+D3 can change abruptly with an atom's number of neighbours. As we scaled measured crystals' cells, this put steps of up to 5 meV per atom in the energies of some with Ge. We didn't check this crystal or its elements' references for such a step. One could make its cell and energy wrong."], "values": {"volume_Å3_per_atom": 26.17, "density_g_per_cm3": 6.35, "formation_energy_eV_per_atom": -0.011, "band_gap_eV": 0.11, "least_direct_gap_eV": 0.11, "magnetic_order": "none"}, "structure": {"cell": {"a": 5.938}, "sites": [["Ge", "4a", 0, 0, 0], ["Te", "4b", 0.5, 0.5, 0.5]], "relaxed_in": "r²SCAN+D3", "starting_structure": "a calculated one from the Materials Project", "before_relaxation": {"space_group": "Fm-3m", "cell": {"a": 6.009}, "sites": [["Ge", "4a", 0, 0, 0], ["Te", "4b", 0.5, 0.5, 0.5]]}}, "notes_on_the_results": {"notes": ["Relaxed GeTe: space group Fm-3m, 2 atoms in the primitive cell, 26.17 Å³ per atom, 6.35 g/cm³", "Neighbours: Ge has 6 Te at 2.97 Å [GeTe₆ octahedron]. Te has 6 Ge at 2.97 Å.", "Formation energy: −0.011 eV per atom, from Ge (space group Fd-3m) and trigonal Te (space group P3_121).", "Magnetism: no moments survive from a start with parallel spins.", "Band gap (r²SCAN+D3): 0.11 eV, direct, at L. Spin–orbit coupling, which is left out, may narrow or close this gap. In our tests on 257 tellurides, pooled over methods from PBE and r²SCAN to hybrids and G₀W₀, it took 0.2 eV off the gap in the median, and up to 0.6."]}, "run_times": {"this_calculation": ["r²SCAN+D3 single point, 4 runs (2 atoms): from 1 s (6×6×6 k-mesh, spin-polarised, light settings) to 7 s (6×6×6 k-mesh, spin-polarised) on 4 vCPUs, summing to 12 s.", "r²SCAN+D3 relaxation (2 atoms, 7×7×7 k-mesh, 4 steps): 5 s on 4 vCPUs (Intel Xeon).", "r²SCAN+D3 single point with band energies, 6 runs (2 atoms, 432 k-points): from 1 s (bands at 7 k-points) to 3 s (bands at 97 k-points) on 4 vCPUs, summing to 11 s.", "s-dftd3, D3 dispersion energies at several volumes (2 atoms): 1 s on 4 vCPUs (Intel Xeon).", "Together these used 1.9 vCPU-minutes."]}}